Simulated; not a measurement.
{"formula": "NiGa2Se4", "space_group": "P-3m1", "property": "magnetic ordering temperature, exchange couplings and magnons", "method": {"name": "r²SCAN linear response, with a classical Monte Carlo", "program": "The DFT code and UppASD 6.0.2"}, "notes": ["These values belong to the calculated collinear order, which may well not be the real one, and another order would have others.", "The spins are turned slightly, with all the electrons free to relax, and the energy is mapped on E = −Σ J e·e over pairs of unit vectors, so a positive J favours parallel spins.", "The model leaves out anisotropy, which can hold a collinear order against a small gain.", "The Curie–Weiss temperature is much rougher than an ordering temperature, and can have the wrong sign where couplings compete.", "A coupling's neighbours are the number of such pairs that an atom of its first site has, on average.", "With the same couplings, quantum spins S would have mean-field and Curie–Weiss temperatures (S + 1)/S times as large as these classical ones.", "The remaining notes are on the crystal's structure and ground state.", "Without a U, the gap in r²SCAN+rVV10 of a compound with moments on an open d shell can be several times too narrow.", "r²SCAN+rVV10 can choose the wrong magnetic order, or give one to a crystal that really has none."], "caution": "Some of these results are doubtful; see the notes after them.", "values": {"neel_temperature_K": null, "mean_field_temperature_K": null, "curie_weiss_temperature_K": -258, "model_keeps_the_order": false, "magnon_bandwidth_meV": null, "mean_spins_with_what_they_induce_μB": {"Ni": 1.84}, "chief_couplings": [{"pair": "Ni–Ni", "distance_Å": 3.79, "neighbours": 2, "spins": "opposed", "J_meV": -12.9}, {"pair": "Ni–Ni", "distance_Å": 3.79, "neighbours": 2, "spins": "opposed", "J_meV": -8.3}, {"pair": "Ni–Ni", "distance_Å": 3.79, "neighbours": 2, "spins": "parallel", "J_meV": -3.6}, {"pair": "Ni–Ni", "distance_Å": 6.56, "neighbours": 2, "spins": "parallel", "J_meV": -0.49}, {"pair": "Ni–Ni", "distance_Å": 6.56, "neighbours": 2, "spins": "parallel", "J_meV": -0.24}, {"pair": "Ni–Ni", "distance_Å": 6.56, "neighbours": 2, "spins": "opposed", "J_meV": 0.24}, {"pair": "Ni–Ni", "distance_Å": 7.57, "neighbours": 6, "spins": "67% opposed", "J_meV": -2.7}]}, "structure": {"cell": {"a": 3.787, "c": 12.687}, "sites": [["Ni", "1a", 0, 0, 0], ["Ga", "2d", "1/3", "2/3", 0.2818], ["Se", "2d", "1/3", "2/3", 0.0977], ["Se", "2d", "1/3", "2/3", 0.6296]], "relaxed_in": "r²SCAN+rVV10", "starting_structure": "a calculated one, made by putting other elements into a structure from the Materials Project or the Crystallography Open Database and relaxing it with the learned potential PET-OMat"}, "ground_state": {"method": "r²SCAN+rVV10", "program": "dft", "energy_above_hull_meV_per_atom": 0, "magnetic_order": "antiferromagnetic"}, "notes_on_the_results": {"notes": ["In this calculation it is an insulator.", "All of one atom's couplings add up to: Ni +40.5 meV. In such a sum each counts as positive where it favours this order. The model fades them out between 7 and 14 Å, and each sum is of the faded ones, though the chief couplings are given whole. Pairs that the crystal's symmetry relates have different couplings in this order, which no Heisenberg model on a rigid lattice would give. One cause may be that the order strains the cell, so that the pairs' lengths differ from those listed by up to 0.09 Å. The couplings are therefore averaged for all but the magnons, and then add up to: Ni +21.6 meV. In the model, parallel spins lie 44 meV per spin above this order, with the structure held.", "Cooled in UppASD, the model ends in a spiral or canted state, 4.9 meV per spin below this order. That gain is 31.1% of the cooled state's energy. In that state the Ni–Ni pairs at 3.79 Å that are parallel in this order have a mean cosine of −0.50, and the Ni–Ni pairs at 3.79 Å that are opposed in this order have a mean cosine of −0.50.", "In a classical Monte Carlo (UppASD) the cooled state orders at 51 K, against 121 K in mean field. Since that state isn't the collinear order that was calculated, neither of its temperatures is given as a value. Couplings from small turns may not hold so far from the calculated order, so they suggest only that turning some spins would lower it. In one direction its order has next to no stiffness, since its layers or chains are hardly coupled or since couplings cancel, and a lone layer or chain of such spins never quite orders. So the Monte Carlo's figure is only an estimate: the temperature at which the order spreads across the finite sample that was simulated, or across one of its layers. Whether and where the real crystal orders would depend on its anisotropy and on quantum fluctuations, which are left out.", "The response is on a k-mesh of 50 points, with a smearing of 0.05 eV.", "For Cr, Mn, Fe and Ni, r²SCAN's couplings are usually too strong (judging by Alaei et al., arXiv:2504.15764). Classical spins order too low, which partly hides that in the temperature.", "The remaining notes are on the crystal's structure and ground state.", "A non-collinear magnetic order, of which none was calculated, is likely to be lower.", "In its magnetic order, a distortion shifts atoms by up to 0.05 Å, which is averaged out in the structure that is given."]}, "run_times": {"this_property": ["r²SCAN single point (28 atoms, 24 k-points, spin-polarised, light settings): 14 s on 16 vCPUs (AMD EPYC).", "r²SCAN single point with exchange couplings (28 atoms, 50 k-points, spin-polarised): 7.1 min on 16 vCPUs (Intel Xeon).", "UppASD, classical Heisenberg Monte Carlo temperature scan with the model's ground state and spin waves (4 spins and 136 couplings per cell, supercells of some thousands of spins): 5.5 min on 2 vCPUs (AMD EPYC).", "Together these used 2.1 vCPU-hours."]}}